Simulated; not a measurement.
{"formula": "AgBi5Se8", "space_group": "F-43m", "property": "electronic permittivity and Born charges", "method": {"name": "HSE06 perturbation theory, with the ions held, on the structure from r²SCAN+rVV10", "program": "dft", "known_error": "In our tests of HSE06 on 19 crystals without moments, the electronic permittivity was typically 2% from the measured one, and at worst 35% too low."}, "notes": ["The indices and the reflectance, at normal incidence, hold well below the gap and above the vibrations, and the polarisability is by Clausius and Mossotti's relation.", "Tensors have x along a and y in the plane of a and b, and a Born tensor is that of the atom at its site's listed position, with a row for each direction of the field. An element's sites are numbered in the structure's order.", "The structure's stability wasn't tested in HSE06.", "The values leave out spin–orbit coupling.", "The remaining notes are on the crystal's structure and ground state.", "r²SCAN+rVV10 puts Cu's and Ag's filled d levels too high, so such a compound's gap is typically 0.6 to 1.1 eV too narrow, and can close.", "With spin–orbit coupling a gap in r²SCAN+rVV10 is usually too narrow, so it needn't be nearer the real one than the gap without."], "caution": "Some of these results are doubtful; see the notes after them.", "structure": {"cell": {"a": 12.026}, "sites": [["Ag", "4a", 0, 0, 0], ["Bi", "4c", 0.25, 0.25, 0.25], ["Bi", "16e", 0.6299, 0.6299, 0.6299], ["Se", "16e", 0.3832, 0.3832, 0.3832], ["Se", "16e", 0.8711, 0.8711, 0.8711]], "relaxed_in": "r²SCAN+rVV10", "starting_structure": "a calculated one from the Alexandria database"}, "values": {"electronic_permittivity": 11.0, "refractive_index": 3.32, "principal_refractive_indices": [3.317, 3.317, 3.317], "birefringence": 0.0, "reflectance_below_the_gap": 0.288, "electronic_polarisability_Å3_per_formula_unit": 79.9, "electronic_permittivity_tensor": [[11.0, 0, 0], [0, 11.0, 0], [0, 0, 11.0]], "born_charges_e": [{"site": "Ag", "mean": 1.62}, {"site": "Bi1", "mean": 3.49}, {"site": "Bi2", "mean": 4.67, "tensor": [[4.67, 1.09, 1.09], [1.09, 4.67, 1.09], [1.09, 1.09, 4.67]]}, {"site": "Se1", "mean": -3.22, "tensor": [[-3.22, -0.59, -0.59], [-0.59, -3.22, -0.59], [-0.59, -0.59, -3.22]]}, {"site": "Se2", "mean": -2.73, "tensor": [[-2.73, 0.16, 0.16], [0.16, -2.73, 0.16], [0.16, 0.16, -2.73]]}]}, "ground_state": {"method": "r²SCAN+rVV10", "program": "dft", "energy_above_hull_meV_per_atom": 69, "magnetic_order": "none"}, "notes_on_the_results": {"notes": ["Those differ slightly, which adds to the error of any difference between the runs, and can by itself fail a check.", "The field's first k-mesh was too coarse, so HSE06's response is from a finer one.", "Where the gap without exact exchange is narrow or closed, as it is here, HSE06's electronic permittivity can be far off. In our test on PbS, as HSE06 relaxed it, it was 24% too low."]}, "run_times": {"this_property": ["HSE06 single point (14 atoms, 2×2×2 k-mesh): 22 s on 16 vCPUs (Intel Xeon).", "HSE06 DFPT permittivity and Born charges with their ground state (14 atoms, 2×2×2 k-mesh): 6.3 min on 16 vCPUs (Intel Xeon).", "r²SCAN DFPT permittivity and Born charges with their ground state (14 atoms, 2×2×2 k-mesh): 2.2 min on 4 vCPUs (Intel Xeon).", "r²SCAN DFPT permittivity and Born charges with their ground state (14 atoms, 4×4×4 k-mesh, further k-points of its own for the field's response): 20 s on 16 vCPUs (AMD EPYC).", "HSE06 DFPT permittivity and Born charges with their ground state (14 atoms, 4×4×4 k-mesh, further k-points of its own for the field's response): 3.8 min on 32 vCPUs (Intel Xeon).", "Together these used 4.0 vCPU-hours."]}}